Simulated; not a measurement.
{"formula": "ScCoGa2", "space_group": "Cmcm", "property": "relaxed structure and formation energy", "method": {"name": "r²SCAN", "program": "dft", "known_error": "On alloys and other crystals with few anions or none in our tests, it missed measured formation enthalpies by 0.05 eV per atom and volumes by 1.5% on average. Its competing phases and elements may have used one too. Put on one zero, their energies agreed within 0.13 meV per atom in nine of ten, but about one magnetic run in fifty ended in another state."}, "notes": ["A learned potential took the relaxation's first steps, and DFT finished it. No distortion of lower symmetry was looked for, except any that an order of spins or orbitals brings, so the crystal may be unstable against one.", "The hull is built from a list of measured and predicted phases of these elements, in the same method. Most of those were relaxed by a learned potential and then loosely by DFT, which in a few left the potential's cell as it was.", "In our tests the cohesive energies of 22 transition metals missed by 0.4 eV per atom on average, and a compound carries its elements' errors in proportion.", "The states at the Fermi level are averaged over about 0.1 eV.", "The formation energy is relative to hcp Sc (ferromagnetic in r²SCAN, unlike the real metal; the moments lower that metal by about 40 meV per Sc atom), ferromagnetic fcc Co (lower in r²SCAN than its usual form) and α-Ga.", "Our list of phases has no other structure of this formula, so none was compared.", "r²SCAN puts the magnetic metals Cr, Fe and Co too low in energy beside many of their compounds, so one that has been made can seem unstable, most of all where that element is among its competing phases. In our tests, the formation energies of CoSb, Co₂P, Zr₂Co, HfCo₂, FeGe, FeSi and Cr₃Si lay about 0.1 to 0.2 eV per atom above measured ones, but those of Pt's alloys with Cr or Fe (CrPt₃, FePt, FePt₃ and Fe₃Pt) lay about as far below."], "values": {"formation_energy_eV_per_atom": -0.499, "energy_above_hull_meV_per_atom": 25, "cohesive_energy_eV_per_atom": 4.11, "band_gap_eV": 0.0, "states_at_fermi_level_per_eV_per_atom": 0.72, "unenhanced_sommerfeld_coefficient_mJ_per_K2_per_mol_of_atoms": 1.69, "density_g_per_cm3": 6.62, "volume_Å3_per_atom": 15.25, "magnetic_order": "none", "dimensions_of_bonding": 3, "is_polar": false, "nearest_neighbours_Å": {"Co–Ga": 2.42, "Sc–Co": 2.62}, "neighbours": {"Sc": "3 Co (1 at 2.62 and 2 at 2.89 Å), 10 Ga (4 at 2.87, 2 at 2.99 and 4 at 3.11 Å) and 2 Sc at 3.51 Å [2 more Co at 3.49 Å]", "Co": "6 Ga (2 at 2.42 and 4 at 2.45 Å) and 3 Sc (1 at 2.62 and 2 at 2.89 Å)", "Ga": "3 Co (1 at 2.42 and 2 at 2.45 Å), 4 Ga (1 at 2.58, 1 at 2.76 and 2 at 2.93 Å) and 5 Sc (2 at 2.87, 1 at 2.99 and 2 at 3.11 Å)"}, "shortest_distances_of_other_pairs_Å": {"Co–Co": 3.89}, "lowest_mixture_of_other_formulas": [{"formula": "Sc3CoGa5", "space_group": "P-62m", "share_of_atoms": 0.692, "formation_energy_eV_per_atom": -0.651, "structure_is_by_analogy": true}, {"formula": "ScCo6Ga6", "space_group": "Immm", "share_of_atoms": 0.25, "formation_energy_eV_per_atom": -0.296, "structure_is_by_analogy": true}, {"formula": "Co", "share_of_atoms": 0.058}], "energy_above_that_mixture_meV_per_atom": 25}, "structure": {"cell": {"a": 3.986, "b": 9.435, "c": 6.49}, "sites": [["Sc", "4c", 0, 0.0714, 0.25], ["Co", "4c", 0, 0.7934, 0.25], ["Ga", "8f", 0, 0.3579, 0.0516]], "relaxed_in": "r²SCAN", "before_relaxation": {"source": "a calculated one from the Open Quantum Materials Database", "space_group": "Cmcm", "cell": {"a": 4.022, "b": 9.456, "c": 6.532}, "sites": [["Sc", "4c", 0, 0.073, 0.25], ["Co", "4c", 0, 0.7942, 0.25], ["Ga", "8f", 0, 0.3598, 0.051]]}}, "notes_on_the_results": {"notes": ["The relaxed crystal is itself among the listed phases, one built by analogy with a form of ScNiGa₂.", "No lower state came from starting with parallel or opposed spins."]}, "run_times": {"relaxation_and_ground_state": ["The learned potential PET-OMat, first guess at the structure, which DFT may not use (8 atoms): 7 s on 4 vCPUs (AMD EPYC).", "r²SCAN single point, 8 runs (8 atoms): from 13 s (72 k-points, spin-polarised) to 51 s (400 k-points, spin-polarised, light settings) on 4 vCPUs (AMD EPYC), summing to 3.1 min.", "r²SCAN single point, 4 runs (16 atoms, spin-polarised, light settings): from 14 s (200 k-points) to 28 s (180 k-points) on 16 vCPUs (AMD EPYC), summing to 91 s.", "r²SCAN relaxation, 2 runs (8 atoms): 10 s (288 k-points, 6 steps) and 14 s (800 k-points, 4 steps) on 16 vCPUs (AMD EPYC).", "r²SCAN single point with band energies (8 atoms, 400 k-points, bands at 330 k-points): 16 s on 16 vCPUs (AMD EPYC).", "Together these used 48 vCPU-minutes."]}}